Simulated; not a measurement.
{"formula": "ThCo2Ge2", "space_group": "I4/mmm", "property": "magnetic ground state among collinear orders", "method": {"name": "r²SCAN", "program": "dft", "known_error": "On metals of V to Ni other than oxides and halides in our tests, it told rightly whether a magnet has a net moment or is an antiferromagnet in 82 of 96, made strong magnets' net moments 14% too large on average, and gave moments to 13 of 22 that have no magnetic order. Its competing phases and elements may have used one too. Put on one zero, their energies agreed within 0.13 meV per atom in nine of ten, but about one magnetic run in fifty ended in another state."}, "notes": ["The moments are spins alone, and a site's is that within a sphere whose radius is about 0.4 of its atom's shortest bond.", "The values with spin–orbit coupling rest on a further run, with no atom moved and the spins started along c. All the others leave it out.", "Moments that are too large can reverse the polarisation's sign, as they do in iron.", "In our tests r²SCAN made most magnetic metals' net moments too large, a few by over half. A weak moment can be several times too large, and even a large one may not be real."], "caution": "Some of these results are doubtful; see the notes after them.", "values": {"magnetic_order": "ferromagnetic", "kind_of_order_is_decided_in_this_method": true, "net_moment_μB_per_formula_unit": 1.77, "magnetisation_T": 0.25, "site_moments_μB": {"Th": -0.05, "Co": 0.99}, "spin_polarisation_at_fermi_level_percent": -7, "with_spin_orbit": {"sizes_of_spin_moments_μB": {"Co": 1.03}, "net_spin_moment_μB_per_formula_unit": 1.9}, "without_it_on_the_same_k_points": {"sizes_of_spin_moments_μB": {"Co": 1.04}, "net_spin_moment_μB_per_formula_unit": 1.91}, "list_of_orders": [{"order": "parallel spins", "energy_meV_per_magnetic_atom": 0}, {"order": "spins opposed in none of the Co–Co pairs at 2.94 Å and all at 4.81 Å", "energy_meV_per_magnetic_atom": 6.8}, {"order": "spins opposed in 1/4 of the Co–Co pairs at 2.94 Å and none at 4.81 Å", "energy_meV_per_magnetic_atom": 29}, {"order": "spins opposed in half of the Co–Co pairs at 2.94 Å and none at 4.81 Å", "energy_meV_per_magnetic_atom": 40}, {"order": "spins opposed in all of the Co–Co pairs at 2.94 Å and none at 4.81 Å", "energy_meV_per_magnetic_atom": 127}]}, "structure": {"cell": {"a": 4.163, "c": 9.624}, "sites": [["Th", "2a", 0, 0, 0], ["Co", "4d", 0, 0.5, 0.25], ["Ge", "4e", 0, 0, 0.3638]], "relaxed_in": "r²SCAN", "starting_structure": "a calculated one from the Materials Project"}, "ground_state": {"method": "r²SCAN", "program": "dft", "energy_above_hull_meV_per_atom": 0}, "notes_on_the_results": {"notes": ["By their coarse meshes of k-points, the list's energies can be several meV off.", "The polarisation is averaged over about 0.1 eV, and is negative since it favours the minority spin.", "Learned potentials relaxed some other structures of this formula and put them higher, and DFT didn't calculate them, so one may still be lower.", "This is the lowest state found from ten collinear starts. The list's distances and energies, per Co, are from rougher runs with fewer k-points, on the structure relaxed from parallel spins. With the two compared states relaxed and with the full k-points, the best other state lies 7.9 meV per Co higher. The list leaves out further states, from +45 up."]}}